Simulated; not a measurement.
{"formula": "NbAu2", "space_group": "P6/mmm", "property": "orbital make-up of the electronic states", "method": {"name": "r²SCAN, with Löwdin's projections of the states", "program": "our DFT code", "known_error": "In our tests on 61 crystals, our DFT code and VASP agreed within 0.05 eV on a centre and 1 point on a share nine times in ten, but another choice of orbitals often changes a share by 10 to 60% of itself, and typically moves a centre by 0.1 eV, or by 0.3 for an early metal's d and 0.7 for a metal's p."}, "notes": ["Our DFT code projects the states on free atoms' orbitals, made orthogonal by Löwdin's method, and our own script averages over energy, so counts and shares are approximate.", "A shell's centre is the mean energy of the middle 80% of its filled states, over all its element's atoms, and its marks are the means around their 10% and 90% points. Its count includes its share of the bonds, so a formally empty shell has one too.", "Energies are from the Fermi level, and states are counted down to −12 eV, or −17 for Nb 4d. A shell may have gaps between its marks, so its centre is a mean and needn't be a level. Weight in a distant band can pull a mark far out, and the centre too.", "Densities of states are of both spins, and are converged to about 5%, except beside narrow peaks and in dips. Those at the Fermi level are averaged over about 0.1 eV, so beside a steep edge they take in its tail.", "The rest of the states lies in shells that aren't named, such as most elements' outer s, or in no orbital, as between the atoms. Most metals' empty p shells aren't projected on, so their neighbours' counts and shares take in part of that weight.", "These states are calculated without spin–orbit coupling, which would split Au 5d."], "caution": "The crystal's structure or ground state is in some doubt; see the notes after the results.", "structure": {"cell": {"a": 4.662, "c": 2.743}, "sites": [["Nb", "1a", 0, 0, 0], ["Au", "2d", "1/3", "2/3", 0.5]], "relaxed_in": "r²SCAN", "starting_structure": "a measured one from the Crystallography Open Database"}, "values": {"filled_shells": {"Nb 4d": {"electrons_per_atom": 4.4, "centre_eV": -2.53, "lower_mark_eV": -6.6, "upper_mark_eV": -0.6}, "Au 5d": {"electrons_per_atom": 9.6, "centre_eV": -5.4, "lower_mark_eV": -7.2, "upper_mark_eV": -3.2}}, "states_at_the_fermi_level_per_eV_per_atom": 0.27, "mean_states_per_eV_per_atom_in_ranges_from_the_fermi_level": {"−1.5 to 0 eV": 0.54, "−0.3 to 0 eV": 0.27, "0 to 0.3 eV": 0.32, "0 to 1.5 eV": 0.87}, "shares_at_the_fermi_level_percent": {"Nb 4d": 77, "Au 5d": 14, "the rest": 9}, "states_at_the_fermi_level_per_eV_per_atom_of_its_element": {"Nb 4d": 0.64, "Au 5d": 0.057}}, "ground_state": {"method": "r²SCAN", "program": "our DFT code", "energy_above_hull_meV_per_atom": 0, "magnetic_order": "none"}, "notes_on_the_results": {"notes": ["Within 1.5 eV of the Fermi level the density of states, per eV and atom and averaged over about 0.1 eV, is highest (1.44) at +1.10 eV. Within 1.5 eV of the Fermi level it is lowest (0.27) at −0.20 eV.", "The remaining notes are on the crystal's structure and ground state.", "Learned potentials relaxed some other structures of this formula and put them higher, and DFT didn't calculate them, so one may still be lower."]}, "run_times": {"this_property": ["Our DFT code, r²SCAN single point with density of states (3 atoms, 1,053 k-points, 6,144-point k-mesh for the density of states): 8 s on 4 vCPUs (AMD EPYC)."]}}